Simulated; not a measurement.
{"formula": "Sc5Ge3", "space_group": "I4/mcm", "property": "relaxed structure and formation energy", "method": {"name": "r²SCAN", "program": "dft", "known_error": "On alloys and other crystals with few anions or none in our tests, it missed measured formation enthalpies by 0.05 eV per atom and volumes by 1.5% on average. Its competing phases and elements may have used any of our builds. Put on one zero, their energies agreed within 0.13 meV per atom in nine of ten, but about one magnetic run in fifty ended in another state."}, "notes": ["A learned potential took the relaxation's first steps, and DFT finished it. No distortion of lower symmetry was looked for, except any that an order of spins or orbitals brings, so the crystal may be unstable against one.", "The hull is built from a list of measured and predicted phases of these elements, in the same method. Most of those were relaxed by a learned potential and then loosely by DFT, which in a few left the potential's cell as it was.", "In our tests the cohesive energies of 22 transition metals missed by 0.4 eV per atom on average, and a compound carries its elements' errors in proportion.", "The states at the Fermi level are averaged over about 0.1 eV.", "A label such as Sc1 counts that element's sites, in the structure's order.", "The formation energy is relative to hcp Sc (ferromagnetic in r²SCAN, unlike the real metal; the moments lower that metal by about 40 meV per Sc atom) and diamond Ge."], "caution": "Some of these results are doubtful; see the notes after them.", "structure": {"cell": {"a": 7.21, "c": 12.445}, "sites": [["Sc", "4c", 0, 0, 0], ["Sc", "16l", 0.1601, 0.6601, 0.147], ["Ge", "4a", 0, 0, 0.25], ["Ge", "8h", 0.3586, 0.8586, 0]], "relaxed_in": "r²SCAN", "before_relaxation": {"source": "a calculated one from the Alexandria database", "space_group": "I4/mcm", "cell": {"a": 7.228, "c": 12.443}, "sites": [["Sc", "4c", 0, 0, 0], ["Sc", "16l", 0.1602, 0.6602, 0.1473], ["Ge", "4a", 0, 0, 0.25], ["Ge", "8h", 0.3593, 0.8593, 0]]}}, "values": {"formation_energy_eV_per_atom": -0.829, "energy_above_hull_meV_per_atom": 90, "cohesive_energy_eV_per_atom": 4.8, "band_gap_eV": 0.0, "states_at_fermi_level_per_eV_per_atom": 0.68, "unenhanced_sommerfeld_coefficient_mJ_per_K2_per_mol_of_atoms": 1.61, "density_g_per_cm3": 4.55, "volume_Å3_per_atom": 20.22, "magnetic_order": "ferromagnetic", "kind_of_order_is_decided_in_this_method": false, "net_moment_μB_per_formula_unit": 1.03, "dimensions_of_bonding": 3, "is_polar": false, "nearest_neighbours_Å": {"Sc–Ge": 2.73}, "neighbours": {"Sc1": "6 Ge (4 at 2.78 and 2 at 3.11 Å) and 8 Sc at 3.27 Å", "Sc2": "5 Ge (1 at 2.73, 2 at 2.84 and 2 at 3.00 Å) and 6 Sc (1 at 3.15, 3 at 3.27 and 2 at 3.45 Å)", "Ge1": "10 Sc (8 at 3.00 and 2 at 3.11 Å)", "Ge2": "8 Sc (2 at 2.73, 2 at 2.78 and 4 at 2.84 Å) and 1 Ge at 2.88 Å"}, "lowest_mixture_of_other_formulas": [{"formula": "Sc4Ge3", "space_group": "I-43d", "share_of_atoms": 0.875, "formation_energy_eV_per_atom": -0.928, "structure_is_from": "OQMD"}, {"formula": "Sc", "share_of_atoms": 0.125}], "energy_above_that_mixture_meV_per_atom": -17}, "notes_on_the_results": {"notes": ["The crystal lies 90 meV per atom above another structure of this formula, one from the Materials Project in space group P6_3/mcm. That structure has a formation energy of −0.919 eV per atom and 20.1 Å³ per atom, and is listed with 16 atoms in its primitive cell. On its own mesh of k-points, that structure's gap is zero in r²SCAN. The Materials Project or the COD lists a sample in that space group.", "The magnetic order is undecided, since a rougher run with opposed spins, which are slight within the atomic spheres, ended near or below parallel spins and wasn't followed up. DFT often gives a metal weak moments that the real one lacks, so this one's may not be real."]}, "run_times": {"relaxation_and_ground_state": ["The learned potential PET-MAD, first guess at the structure, which DFT may not use (16 atoms): 12 s on 4 vCPUs (Intel Xeon).", "r²SCAN single point, 8 runs (16 atoms): from 11 s (5×5×5 k-mesh, light settings) to 76 s (5×5×5 k-mesh, spin-polarised, light settings) on 4 vCPUs (AMD EPYC), summing to 4.2 min.", "r²SCAN single point, 4 runs (spin-polarised): from 13 s to 23 s (both of those: 16 atoms, 5×5×5 k-mesh, light settings) on 16 vCPUs (AMD EPYC), summing to 74 s.", "r²SCAN relaxation, 2 runs (16 atoms, 5×5×5 k-mesh, 5 steps): 8 s and 20 s (spin-polarised) on 16 vCPUs (AMD EPYC).", "r²SCAN single point with band energies (16 atoms, 288 k-points, bands at 94 k-points, spin-polarised): 30 s on 16 vCPUs (AMD EPYC).", "Together these used 53 vCPU-minutes."]}}